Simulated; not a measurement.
{"property": "adsorption energy", "adsorbate": "AsCl3", "adsorbate_name": "arsenic trichloride", "adsorbate_formula": "AsCl3", "surface": "α-cristobalite SiO₂(101) with 4.9 single silanols per nm²", "series": ["Adsorption of compounds of As on α-cristobalite SiO₂(101) with 4.9 single silanols per nm², changing the ligands", "Adsorption of the compounds MCl3 on α-cristobalite SiO₂(101) with 4.9 single silanols per nm², changing the central atom M", "Adsorption of AsCl3 on the metals, nitrides and oxides that meet in selective deposition, changing the surface"], "definition": "The energy of the slab with one adsorbate, less those of the relaxed clean slab and the free adsorbate, so that a negative one means binding. It has no zero-point, thermal or spin–orbit term.", "method": "Plane-wave PAW DFT, with a dipole correction and Gaussian smearing of 0.01 eV, extrapolated to none. r²SCAN+rVV10 relaxed the slabs at a cutoff of 570 eV with the Γ point. rev-vdW-DF2, RPBE-D3, HSE06-D3 and ωB97M-V are self-consistent single points on those structures, at 510 eV (570 for ωB97M-V). D3 is the dftd3 library's, with zero damping for RPBE and Becke–Johnson damping for HSE06. The free adsorbate is in a box, at Γ. The DFT code's cutoffs are the middle of a smooth edge, and its single points have its search for lower electronic states. The slab's runs have no spin, and that with the adsorbate was tested for a magnetic state.", "slab": "The slab was cut from the bulk crystal, with two sheets of tetrahedra. Its lowest layers are held at the bulk's places, and their cut bonds are capped with H. Its top was annealed with the learned potential PET-MAD-S 1.6, and r²SCAN+rVV10 then chose among several forms. Its cell has 64 O, 32 Si and 16 H, and one adsorbate on one side, which is 0.61 per nm².", "search": "The learned potential PET-MAD with D3 and another learned potential proposed poses from 208 starts and 48 further moves. DFT took a few steps in 10 trials, and went on to relax 4. The search was for the whole molecule, and didn't look for its reactions, whose products may lie much lower. Starts were put in contact, so a barrier may lie between the gas and a structure here.", "known_errors": "Against 14 measured energies of small molecules on hydroxylated silica, r²SCAN+rVV10 failed our check. It missed them by 0.51 eV on average (95% of their mean), mostly binding too strongly, and changes between like cases by 0.30 eV (326%). The other methods' errors in the energies were 83% in rev-vdW-DF2, 78% in RPBE-D3, 101% in HSE06-D3 and 93% in ωB97M-V. All but one of those cases set a powder against the best site of a small patch of glass, which has deep hollows and strained Si. They leave out additions across a Si–O bond, by a rule made after the first results. On quartz, the one crystal, r²SCAN+rVV10's error was 5%. None of those adsorbates had As or Cl. In 76 adsorptions of molecules on silicon and, less often, its oxide and nitride, mostly weak ones, the mean differences from our values corrected to CCSD(T) were 8% (0.05 eV) for r²SCAN+rVV10, 10% for rev-vdW-DF2, 12% for ωB97M-V, 15% for RPBE-D3 and 17% for HSE06-D3. In 70 random cases, two searches that were at least as thorough as this one differed by over 0.05 eV in five (by up to 1.2 eV, or about 50%), and in a sixth only one of them found a minimum with the molecule whole. So a lower structure is missed in a few per cent or more. In 25 cases, 1.3 to 2 times the area moved the energy by 0.02 eV on average (1%), and 0.19 at most. In 27 cases on nine crystalline faces, a slab half as thick again moved it by 0.01 eV on average (1%) and 0.08 at most, but on rutile TiO₂(110) the thickness moved it by up to 0.3 eV (12%).", "adsorption_energy_eV": {"r²SCAN+rVV10": -0.56, "rev-vdW-DF2": -0.51, "RPBE-D3": -0.45, "HSE06-D3": -0.65, "ωB97M-V": -0.58}, "agreement": "The 5 functionals agree on the sign. They span 0.20 eV, or 36% of r²SCAN+rVV10's value.", "log10_of_the_desorption_rate_per_s": {"about": "Only an estimate, which takes the binding energy for the barrier. Its prefactor of 1e16 per second is assumed, and could be off by two or three powers of ten. Each 0.1 eV of error in the energy is about another, and r²SCAN+rVV10 mostly binds too strongly, so the true rate is probably higher, and may lie outside the range. A reaction may come first.", "150 °C": {"r²SCAN+rVV10": 9, "range_over_the_functionals": [8, 11]}, "300 °C": {"r²SCAN+rVV10": 11, "range_over_the_functionals": [10, 12]}}, "in_r²SCAN+rVV10": {"geometry": {"about": "A bond here is a distance within 0.4 Å of the sum of two covalent radii, or 0.3 Å with H.", "binding": "No atom of it is within bonding distance of the surface. It accepts 1 hydrogen bond.", "hydrogen_bonds_ang": [{"surface O–H···Cl": 2.26}], "height_of_its_lowest_As_over_the_outermost_O_ang": 1.22, "its_most_changed_bonds_free_and_adsorbed_ang": {"As–Cl": [[2.175, 2.245], [2.175, 2.19], [2.176, 2.181]]}, "largest_move_in_the_slab_but_for_H_ang": {"O": 0.25}, "shortest_distance_to_its_periodic_images_ang": 9.62}, "parts_of_the_energy_eV": {"straining_the_slab": 0.15, "straining_the_adsorbate": 0.04, "joining_the_two_in_those_shapes": -0.75}, "rVV10's_term_within_the_whole_eV": -0.26, "bader_charges_e": {"net_on_the_adsorbate's_atoms": 0.0, "at_its_closest_bonds_before_and_after": {"surface H (which had bonds to 1 O)": [0.62, 0.62], "adsorbate Cl (which had bonds to 1 As)": [-0.45, -0.5]}}, "dipole_of_the_free_adsorbate_debye": 1.48, "shift_of_the_vacuum_level_on_adsorption_eV": 0.23, "vibrations": {"about": "Harmonic and unscaled. The slab is fixed. Modes against the surface are rough, and those under 100 cm⁻¹ aren't listed.", "free_per_cm": [412, 380, 380, 188, 147, 147], "adsorbed_per_cm": [397, 370, 335, 189, 155, 144], "change_of_zero_point_energy_on_adsorption_eV": 0.02}, "other_relaxed_structures": [{"binding": "No atom of it is within bonding distance of the surface, and it has no ordinary hydrogen bond.", "energy_from_the_same_zero_eV": -0.54}], "structure": {"about": "In Å, from the slab's nearest atom, with z along the outward normal.", "cell_ang": [[12.857, 0.0, 0.0], [-2.052, 12.692, 0.0], [0.0, 0.0, 29.0]], "adsorbate": ["As 2.21 -1.84 0.79", "Cl 0.65 -0.79 2.01", "Cl 3.91 -1.52 2.13", "Cl 1.68 -3.87 1.36"], "nearest_atoms_of_the_slab": ["H 0.00 0.00 0.00", "O 4.06 -3.00 -0.75", "H 4.40 0.48 0.20", "O 3.64 0.63 -0.36", "H 4.98 -2.91 -0.46", "O 0.06 0.44 -0.86", "O 0.81 -1.76 -2.25", "O -0.32 -4.13 -1.78", "O 2.21 -3.90 -2.43", "Si 3.78 -3.58 -2.25"]}}, "orbital_levels_from_the_vacuum_eV": {"about": "A thin slab's edges differ from a thick crystal's, and may be those of either face. An empty level within 1.2 eV of the vacuum is left out.", "r²SCAN+rVV10": {"clean_slab_over_the_whole_zone": {"highest_filled": -8.31, "lowest_empty": -1.59}, "free_adsorbate": {"highest_filled": -7.76, "lowest_empty": -2.61}, "with_the_adsorbate_on_the_mesh": {"highest_filled": -7.72, "lowest_empty": -2.68, "shares_of_those_on_the_adsorbate": [0.89, 0.89]}}, "HSE06": {"clean_slab_over_the_whole_zone": {"highest_filled": -9.17, "lowest_empty": -1.4}, "free_adsorbate": {"highest_filled": -8.26, "lowest_empty": -2.35}, "with_the_adsorbate_on_the_mesh": {"highest_filled": -8.21, "lowest_empty": -2.35, "shares_of_those_on_the_adsorbate": [0.91, 0.89]}}}, "runs_below": "They are those on the slab with its adsorbate, and any that ran out of memory. The references' had like inputs, and are left out with their warnings. The first steps were stopped after six on purpose, which the DFT code can call a failure.", "run_times": ["relaxations with a learned potential, and not DFT (116 atoms): 37 s on one shared H100.", "search for poses with the learned potential PET-MAD-S 1.6.0 and D3 (116 atoms): 823 s on 16 vCPUs (Intel Xeon).", "r²SCAN+rVV10 first steps from several poses in the DFT code, 3 runs (116 atoms): 277 to 541 s each on 8 vCPUs (Intel Xeon).", "r²SCAN+rVV10 relaxation, 4 runs (116 atoms): 109 to 291 s each on 8 vCPUs (AMD EPYC).", "r²SCAN+rVV10 forces at displaced structures, for vibrations, in the DFT code (116 atoms): 881 s on 8 vCPUs (AMD EPYC).", "r²SCAN+rVV10 single point, 3 runs (116 atoms): 190 to 285 s each on 8 vCPUs (AMD EPYC, Intel Xeon).", "rev-vdW-DF2 and RPBE single points (116 atoms): 38 s on 8 vCPUs (AMD EPYC).", "HSE06 single point (116 atoms): 20 s on one H200.", "ωB97M-V single point (116 atoms): 29 s on one H200."]}